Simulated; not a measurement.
{"formula": "AmIrH6", "space_group": "R-3m", "property": "magnetic ground state among collinear orders", "method": {"name": "r²SCAN", "program": "dft", "known_error": "On compounds of Ce, Yb and the actinides in our tests, it told rightly whether a magnet has a net moment or is an antiferromagnet in 29 of 41, and gave moments to 30 of 43 that have no magnetic order."}, "notes": ["The moments are spins alone, and a site's is that within a sphere whose radius is about 0.4 of its atom's shortest bond.", "The values with spin–orbit coupling rest on a further run, with no atom moved and the spins started along c. All the others leave it out.", "The polarisation is averaged over about 0.1 eV.", "Nearly all the compounds of Am from which the hull is built are copies of like elements' compounds, so a missing competing phase is likelier than usual.", "A partly filled 5f shell has several states in r²SCAN, and a calculation can end in one that is up to 0.1 eV per atom above the lowest, with another gap and another ranking of the magnetic orders. In our tests, r²SCAN's volumes for metals with moments on americium ran from 4 to 15% too large. In our tests against measurement, r²SCAN bound trivalent americium too weakly, by about 0.8 eV for each Am atom, and tetravalent by 0.4. So it can make americium divalent where it really isn't.", "The moments on americium are the spins alone, without the orbital moment. In trivalent americium, the usual kind, the orbital moment cancels the spin, so americium may really have no moment.", "The fillings of the 5f orbitals in these states weren't compared, so some of the difference between them may not be a coupling of the spins.", "r²SCAN can give a metal moments that are too large, or that the real one lacks, and can choose the wrong order."], "caution": "Some of these results are doubtful; see the notes after them.", "values": {"magnetic_order": "ferromagnetic", "kind_of_order_is_decided_in_this_method": true, "net_moment_μB_per_formula_unit": 6.0, "magnetisation_T": 0.99, "site_moments_μB": {"Am": 5.71}, "spin_polarisation_at_fermi_level_percent": 100, "whole_band_gap_of_the_insulating_spin_eV": 3.24, "with_spin_orbit": {"sizes_of_spin_moments_μB": {"Am": 5.52}, "net_spin_moment_μB_per_formula_unit": 5.87}, "without_it_on_the_same_k_points": {"sizes_of_spin_moments_μB": {"Am": 5.71}, "net_spin_moment_μB_per_formula_unit": 6.0}, "list_of_orders": [{"order": "parallel spins", "energy_meV_per_magnetic_atom": 0}, {"order": "spins opposed in 1/3 of the Am–Am pairs at 4.57 Å and 1/6 at 4.70 Å", "energy_meV_per_magnetic_atom": 25}, {"order": "spins opposed in 2/3 of the Am–Am pairs at 4.57 Å and 1/3 at 4.70 Å", "energy_meV_per_magnetic_atom": 51}, {"order": "spins opposed in none of the Am–Am pairs at 4.57 Å and all at 4.70 Å", "energy_meV_per_magnetic_atom": 52}]}, "structure": {"cell": {"a": 4.567, "c": 11.676}, "sites": [["Am", "3a", 0, 0, 0], ["Ir", "3b", 0, 0, 0.5], ["H", "18h", 0.1589, 0.8411, 0.2445]], "relaxed_in": "r²SCAN", "starting_structure": "a guess, made by putting other elements into another crystal's structure, with its cell estimated from like compounds, by learned potentials and a fit to DFT's volumes"}, "ground_state": {"method": "r²SCAN", "program": "dft", "energy_above_hull_meV_per_atom": 3}, "notes_on_the_results": {"notes": ["By their coarse meshes of k-points, the list's energies can be several meV off.", "This is the lowest state found from five collinear starts. The list's distances and energies, per Am, are from rougher runs with fewer k-points, on the structure relaxed from parallel spins. With the two compared states relaxed and with the full k-points, the best other state of short period (spins opposed in 2/3 of the pairs at 4.57 Å and 1/3 at 4.70 Å) lies 50 meV per Am higher. An order that turns over less often, as with two layers up and two down, or unevenly, as with one spin in four, lies closer to parallel spins, at +26 meV per Am with the full k-points, but isn't counted as the best other state. The list leaves out further states, from +56 up.", "It is a half-metal, with its gap in the minority spin. DFT can miss strong correlation in the 5f bands of americium, so the real states at the Fermi level may be quite different.", "Spin–orbit coupling takes the ground state's density of states at the Fermi level from 0.40 to 0.64 per eV per atom. So large a change may come from a sharp peak, and is then unreliable."]}}